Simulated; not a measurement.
{"formula": "GdNiBC", "space_group": "P4/nmm", "property": "Bader charges", "method": {"name": "r²SCAN, with Bader's analysis of the density", "program": "our DFT code", "known_error": "In our tests on over 100 crystals, our DFT code's and VASP's mean charges of an element differed by 0.01 e in the median, and by about 0.3 e at most, in perchlorates, where our DFT code's match a calculation with all the electrons."}, "notes": ["A Bader charge is not an oxidation state: in a salt it's usually smaller, and in an alloy it also counts how the atoms share the space.", "Our own script averages the atoms' charges, and gives any maximum of the density on a bond between two like atoms of a non-metal or metalloid to those atoms.", "Electrons between the atoms, as in an electride, count as an atom's unless the density has a maximum there.", "The remaining notes are on the crystal's structure and ground state.", "r²SCAN can choose the wrong magnetic order in a metal."], "caution": "The crystal's structure or ground state is in some doubt; see the notes after the results.", "structure": {"origin_choice": 2, "cell": {"a": 3.618, "c": 7.527}, "sites": [["Gd", "2c", 0.25, 0.25, 0.3319], ["Ni", "2a", 0.75, 0.25, 0], ["B", "2c", 0.25, 0.25, 0.8588], ["C", "2c", 0.25, 0.25, 0.6602]], "relaxed_in": "r²SCAN", "starting_structure": "a calculated one, made by putting other elements into a structure from the Materials Project or the Crystallography Open Database and relaxing it with the learned potential PET-OMat"}, "values": {"mean_charges_e": {"Gd": 1.76, "Ni": -0.12, "B": 0.51, "C": -2.14}, "mean_basin_volumes_Å3": {"Gd": 15.1, "Ni": 12.0, "B": 6.5, "C": 15.6}}, "ground_state": {"method": "r²SCAN", "program": "our DFT code", "energy_above_hull_meV_per_atom": 0, "magnetic_order": "ferromagnetic", "kind_of_order_is_decided_in_this_method": false}, "notes_on_the_results": {"notes": ["The remaining notes are on the crystal's structure and ground state.", "The magnetic order is undecided, since the lowest states are too close to rank with confidence."]}, "run_times": {"this_property": ["Our DFT code, r²SCAN single point with Bader charges (8 atoms, 1,024 k-points, spin-polarised): 2.1 min on 4 vCPUs (Intel Xeon)."]}}